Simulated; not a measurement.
{"formula": "BaGaAs", "space_group": "C2/m", "property": "band gap", "method": {"name": "HSE06, without phonons or spin–orbit coupling", "program": "dft", "known_error": "In our tests HSE06 closed several narrow gaps, of up to 0.3 eV, and an optical one of 0.75 eV. A zero can also be false where the real crystal has a lower symmetry."}, "values": {"band_gap_eV": 0.0}, "structure": {"cell": {"a": 12.659, "b": 4.096, "c": 8.894, "beta": 132.62}, "sites": [["Ba", "4i", 0.2142, 0, 0.2097], ["Ga", "4i", 0.0353, 0, 0.404], ["As", "4i", 0.4867, 0, 0.2082]], "relaxed_in": "r²SCAN+rVV10", "starting_structure": "a calculated one from the Open Quantum Materials Database"}, "ground_state": {"method": "r²SCAN+rVV10", "program": "dft", "energy_above_hull_meV_per_atom": 55, "band_gap_eV": 0.0, "magnetic_order": "none"}, "notes_on_the_results": {"notes": ["The valence and conduction bands overlap, by at least 0.56 eV."]}, "run_times": {"this_property": ["HSE06 single point with band energies (6 atoms, 81 k-points, bands at 8 k-points): 17 s on 16 vCPUs (AMD EPYC)."]}}